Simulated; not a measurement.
{"formula": "Sr2Au3Sn", "space_group": "Pmm2", "property": "plasma frequency and Fermi velocity", "method": {"name": "r²SCAN", "program": "The DFT code and BoltzTraP2 26.3.1", "known_error": "In our tests on 28 metals, its plasma frequencies missed the measured ones by 13% in the median and were mostly too high, most of all in the magnets Fe and FeSn, at 1.7 and 2.6 times the measured."}, "notes": ["BoltzTraP2 interpolated the bands from 567 irreducible k-points. The sums over the Fermi surface are at 300 K, without spin–orbit coupling. The plasma frequency is Drude's, unscreened. All electrons are taken to have one mean free path λ, which isn't calculated. Correlations that make electrons heavier are left out."], "structure": {"cell": {"a": 3.938, "b": 4.837, "c": 8.277}, "sites": [["Sr", "1a", 0, 0, 0], ["Sr", "1b", 0, 0.5, 0.4596], ["Au", "1c", 0.5, 0, 0.3173], ["Au", "1c", 0.5, 0, 0.657], ["Au", "1d", 0.5, 0.5, 0.1394], ["Sn", "1d", 0.5, 0.5, 0.8035]], "relaxed_in": "r²SCAN", "starting_structure": "a calculated one from the Alexandria database"}, "values": {"plasma_frequency_eV": 4.17, "rms_fermi_velocity_1e5_m_per_s": 7.26, "resistivity_times_mean_free_path_1e-16_ohm_m2": 21.7, "lowest_plasma_frequency_eV": 3.86, "highest_plasma_frequency_eV": 4.59, "resistivity_times_mean_free_path_along_best_axis_1e-16_ohm_m2": 19.1, "resistivity_times_mean_free_path_along_worst_axis_1e-16_ohm_m2": 24.3}, "ground_state": {"method": "r²SCAN", "program": "dft", "energy_above_hull_meV_per_atom": 36, "magnetic_order": "none"}, "notes_on_the_results": {"notes": ["The plasma frequency is 4.59 eV along a, 4.04 along c and 3.86 along b, with a root mean square of 4.17. On their own k-mesh, these sums have 0.33 states per eV and atom at the Fermi level.", "The resistivity times λ is 19.1 × 10⁻¹⁶ Ω m² along a, 22.4 along c and 24.3 along b, with a harmonic mean of 21.7."]}, "run_times": {"this_property": ["r²SCAN single point with band energies (6 atoms, 280 k-points, bands at 92 k-points): 41 s on 4 vCPUs (AMD EPYC).", "r²SCAN single point with band energies, 4 runs (6 atoms, 280 k-points): from 16 s (bands at 230 k-points) to 17 s (bands at 320 k-points) on 16 vCPUs (AMD EPYC), summing to 65 s.", "BoltzTraP2, band interpolation and Boltzmann transport, 3 runs (6 atoms, 5 bands): from 12 s (92 irreducible k-points) to 17 s (567 irreducible k-points) on 4 vCPUs (AMD EPYC), summing to 41 s.", "Together these used 23 vCPU-minutes."]}}